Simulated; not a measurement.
{"formula": "BaC2", "space_group": "I4/mmm", "property": "relaxed structure and ground state", "method": {"name": "MS2", "program": "VASP 6.6.1", "in_general": "The crystal is relaxed with density functional theory in VASP, a plane-wave PAW code, using MS2, a meta-GGA functional, with spin. DFT starts from a learned potential's guess (PET-MAD or PET-OMat) where that lies near the starting structure, and from the starting structure too where the guess goes far. A few collinear magnetic orders are tried wherever a moment survives, and the relaxation keeps the starting symmetry unless such an order lowers it. All this is at 0 K, for perfectly ordered crystals, without zero-point energy, spin–orbit coupling, a Hubbard U or long-range dispersion forces. VASP gives the energies, forces and stresses, and our own optimiser moves the atoms and the cell, with the stress corrected for the finite cutoff. In our tests, runs on one structure settled in states up to 0.17 eV per atom apart, and volumes were up to 8% too small."}, "structure": {"cell": {"a": 4.36, "c": 7.224}, "sites": [["Ba", "2a", 0, 0, 0], ["C", "4e", 0, 0, 0.413]], "relaxed_in": "MS2", "starting_structure": "a calculated one from the Materials Project", "before_relaxation": {"space_group": "I4/mmm", "cell": {"a": 4.407, "c": 7.269}, "sites": [["Ba", "2a", 0, 0, 0], ["C", "4e", 0, 0, 0.413]]}}, "values": {"volume_Å3_per_atom": 22.88, "density_g_per_cm3": 3.9, "formation_energy_eV_per_atom": 0.011, "band_gap_eV": 2.12, "least_direct_gap_eV": 2.55, "magnetic_order": "none"}, "notes_on_the_results": {"notes": ["Relaxed BaC₂: space group I4/mmm, 3 atoms in the primitive cell, 22.88 Å³ per atom, 3.90 g/cm³", "Neighbours: Ba has 10 C (2 at 2.98 and 8 at 3.15 Å). C has 1 C at 1.26 Å and 5 Ba (1 at 2.98 and 4 at 3.15 Å).", "Formation energy: 0.011 eV per atom, from bcc Ba (space group Im-3m) and graphite (space group P6_3/mmc).", "Magnetism: no moments survive from a start with parallel spins.", "Band gap (MS2): 2.12 eV, indirect, from a point near k = (0.27, 0, 0.58) to the zone-boundary point k = (0.5, 0.5, 0). The least direct gap is 2.55 eV, at the zone-boundary point k = (0.5, 0.5, 0). Here k is in the reciprocal axes of the conventional cell."]}, "run_times": {"this_calculation": ["VASP, MS2 single point, 2 runs (3 atoms): 25 s (75 k-points, spin-polarised, light settings) and 29 s (7×7×7 k-mesh) on 4 vCPUs (AMD EPYC).", "The learned potential PET-OMat, finite-difference Hessian to precondition DFT's relaxation (3 atoms): 9 s on 4 vCPUs (Intel Xeon).", "VASP, MS2 relaxation (3 atoms, 75 k-points, 3 steps): 71 s on 4 vCPUs (AMD EPYC).", "VASP, MS2 single point with band energies (3 atoms, 128 k-points, bands at 129 k-points): 67 s on 4 vCPUs (AMD EPYC).", "Together these used 13 vCPU-minutes."]}}